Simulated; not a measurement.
{"formula": "Sr2Rh3PtSn4", "space_group": "P-4m2", "property": "Mössbauer parameters", "of": {"nucleus": "119Sn"}, "method": {"name": "r²SCAN", "program": "dft", "known_error": "In our tests its isomer shifts missed 27 measured ones by 0.12 mm/s on average, and its splittings were typically a quarter off, and too large for tin(II)."}, "notes": ["The parameters are for atoms at rest. Velocities are for the γ ray of 23.87 keV. The splitting has the sign of eQVzz, for the excited level's tabulated quadrupole moment Q of −132 mb (Stone, IAEA, INDC(NDS)-0833, 2021). A site's number counts its element's sites in the structure's order.", "The isomer shift is against CaSnO₃ or SnO₂, from the density at the nucleus by a straight line that is fitted to the measured shifts of 27 sites. How well it ranks similar crystals hasn't been tested.", "Spin–orbit coupling is left out, which can move the gradients at and beside Pt and Sn. In our tests it moved some heavy elements' by next to nothing, and Bi's in Bi₂Se₃ by over half."], "structure": {"cell": {"a": 4.616, "c": 10.552}, "sites": [["Sr", "2g", 0, 0.5, 0.2439], ["Rh", "1a", 0, 0, 0], ["Rh", "2g", 0, 0.5, 0.6266], ["Pt", "1b", 0.5, 0.5, 0], ["Sn", "1c", 0.5, 0.5, 0.5], ["Sn", "1d", 0, 0, 0.5], ["Sn", "2g", 0, 0.5, 0.8744]], "relaxed_in": "r²SCAN", "starting_structure": "a calculated one from the Alexandria database"}, "values": {"sites": {"Sn1": {"isomer_shift_mm_per_s": 1.75, "quadrupole_splitting_mm_per_s": 0.62, "Vzz_1e21_V_per_m2": -7.49, "asymmetry": 0, "Vzz_axis": "along c"}, "Sn2": {"isomer_shift_mm_per_s": 1.75, "quadrupole_splitting_mm_per_s": 0.62, "Vzz_1e21_V_per_m2": -7.52, "asymmetry": 0, "Vzz_axis": "along c"}, "Sn3": {"isomer_shift_mm_per_s": 1.69, "quadrupole_splitting_mm_per_s": 0.5, "Vzz_1e21_V_per_m2": -5.86, "asymmetry": 0.39, "Vzz_axis": "along c (towards a neighbouring Rh)"}}, "mean_isomer_shift_mm_per_s": 1.72}, "ground_state": {"method": "r²SCAN", "program": "dft", "energy_above_hull_meV_per_atom": 39, "magnetic_order": "none"}, "notes_on_the_results": {"notes": ["By Löwdin's projections, Sn1's valence shell holds 1.33 s and 2.63 p electrons, of which the p orbital along the axis of Vzz holds 0.97 electrons, and the two across it 0.83 each on average; Sn2's valence shell holds 1.33 s and 2.63 p electrons, of which the p orbital along the axis of Vzz holds 0.97 electrons, and the two across it 0.83 each on average; Sn3's valence shell holds 1.33 s and 2.74 p electrons, of which the p orbital along the axis of Vzz holds 0.93 electrons, and the two across it 0.91 each on average. These counts move charge from anions to cations, so they compare only between sites with like neighbours, and to about 0.03 electron. In our tests an imbalance of under 0.2 electron followed the gradient poorly. In a few test crystals an s electron was worth about +3.6 mm/s of shift, and a p electron −0.4."]}, "run_times": {"this_property": ["r²SCAN single point with electric field gradients (10 atoms, 1,800 k-points): 31 s on 16 vCPUs (AMD EPYC).", "r²SCAN single point with electric field gradients (10 atoms, 784 k-points): 53 s on 4 vCPUs (AMD EPYC).", "r²SCAN single point (10 atoms, 384 k-points): 41 s on 4 vCPUs (AMD EPYC).", "Together these used 15 vCPU-minutes."]}}